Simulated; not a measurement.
{"formula": "CuAg2Zn6", "space_group": "C2/c", "property": "plasma frequency and Fermi velocity", "method": {"name": "r²SCAN", "program": "The DFT code and BoltzTraP2 26.3.1", "known_error": "In our tests on 28 metals, its plasma frequencies missed the measured ones by 13% in the median and were mostly too high, most of all in the magnets Fe and FeSn, at 1.7 and 2.6 times the measured."}, "notes": ["BoltzTraP2 interpolated the bands from 4814 irreducible k-points. The sums over the Fermi surface are at 300 K, without spin–orbit coupling. The plasma frequency is Drude's, unscreened. All electrons are taken to have one mean free path λ, which isn't calculated. Correlations that make electrons heavier are left out."], "structure": {"cell": {"a": 11.137, "b": 10.411, "c": 4.699, "beta": 99.88}, "sites": [["Cu", "4e", 0, 0.0424, 0.25], ["Ag", "8f", 0.1093, 0.4248, 0.9896], ["Zn", "8f", 0.0886, 0.2854, 0.4995], ["Zn", "8f", 0.1527, 0.1763, 0.0427], ["Zn", "8f", 0.1959, 0.0685, 0.5801]], "relaxed_in": "r²SCAN", "starting_structure": "a calculated one from the Alexandria database"}, "values": {"plasma_frequency_eV": 6.24, "rms_fermi_velocity_1e5_m_per_s": 10.3, "resistivity_times_mean_free_path_1e-16_ohm_m2": 13.7, "lowest_plasma_frequency_eV": 5.74, "highest_plasma_frequency_eV": 6.85, "resistivity_times_mean_free_path_along_best_axis_1e-16_ohm_m2": 12.1, "resistivity_times_mean_free_path_along_worst_axis_1e-16_ohm_m2": 16.0}, "ground_state": {"method": "r²SCAN", "program": "dft", "energy_above_hull_meV_per_atom": 68, "magnetic_order": "none"}, "notes_on_the_results": {"notes": ["The plasma frequency is 6.85 eV along b, 6.08 at 4° from the normal to the ab plane and 5.74 at 4° from a, with a root mean square of 6.24. On their own k-mesh, these sums have 0.21 states per eV and atom at the Fermi level.", "The resistivity times λ is 12.1 × 10⁻¹⁶ Ω m² along b, 13.6 at 4° from c and 16.0 at 4° from the normal to the bc plane, with a harmonic mean of 13.7."]}, "run_times": {"this_property": ["r²SCAN single point with band energies, 15 runs (18 atoms, 175 k-points): from 29 s (bands at 237 k-points) to 3.5 min (bands at 802 k-points) on 16 vCPUs (Intel Xeon), summing to 27 min.", "BoltzTraP2, band interpolation and Boltzmann transport, 4 runs (18 atoms): from 11 s (6 bands, 88 irreducible k-points) to 42 s (7 bands, 1,720 irreducible k-points) on 4 vCPUs, summing to 80 s.", "BoltzTraP2, band interpolation and Boltzmann transport (18 atoms, 7 bands, 4,814 irreducible k-points): 68 s on 32 vCPUs (Intel Xeon).", "Together these used 8.0 vCPU-hours."]}}